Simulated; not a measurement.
{"conductor": "Al (fcc)", "boundary": "Σ11 (113)[1-10] symmetric tilt boundary", "disorientation_deg": 50.5, "series": ["The resistance of grain boundaries in Al (fcc): symmetric tilt about [1-10]", "The resistance of grain boundaries in Al (fcc): symmetric tilt about [11-2]", "The resistance of grain boundaries in Al (fcc): the misorientation of the (113) twin, on other planes through [1-10]", "The resistance of the Σ11 (113)[1-10] symmetric tilt boundary in cubic conductors"], "method": "Landauer transmission at zero bias between two semi-infinite perfect crystals, from plane-wave PAW DFT in our DFT code, in r²SCAN, PBEsol and LAK (the meta-GGA of Lebeda, Aschebrock and Kümmel), all on one structure. The junction's potential comes from a slab of 39 atoms, with about 15 Å or more of each crystal, k-points that span 38 Å or more, a Gaussian smearing of 0.1 eV and no search for lower electronic states. The program then solved that slab again with Fermi–Dirac occupations at 300 K, on k-points that it chose for an error of 1% in the resistance (155 inequivalent ones in r²SCAN, where the table of runs counts the first run's). Each crystal's potential comes from a bulk run of its own. The plane waves fade out smoothly around 300 eV in r²SCAN, 300 eV in PBEsol and 570 eV in LAK. The conductance per area, G, is averaged over the electrons' energies at 300 K, with the atoms at rest, and is summed over 1,356 inequivalent k-points in r²SCAN, which the program refined. With G₁ and G₂ the perfect crystals' ballistic conductances, the specific resistance is 1/G − (1/G₁ + 1/G₂)/2, a formula that takes the arriving electrons' directions to be randomised. 1 fΩ m² is 10⁻¹⁵ Ω m².", "structure_found_by": "The clean boundary is flat, ordered and at 0 K. 2,033 trials on interatomic potentials, ranked by the learned potential PET-MAD, proposed its forms. r²SCAN relaxed the best in a periodic bicrystal, whose boundaries are about 13 Å apart, and this is the lowest that ended soundly, or the simplest that ties with it. It was then set between two perfect crystals at r²SCAN's lattice, which were held at the offset of that bicrystal's grains, and r²SCAN relaxed the 18 Å between them again, in a slab with about 7 Å or more of each.", "tests": "On 15 ordered grain boundaries in 11 conductors, 25 Å of each crystal in the slab changed the resistance by at most 0.5%. Relaxing a region about 10 Å thicker around each of those boundaries changed its resistance by at most 2%. As a second code, SIESTA with TBtrans repeated 200 of our smaller ordered boundaries in PBEsol, on the same structures and by the same formula. Of those, 95 had a guest, and 183 were drawn at random. It gave no result on 2 more. Our DFT code's whole resistance differed from SIESTA's by a median 1.3%, and by at most 20%.", "lab_check": "This method missed its lab check. As a share of what measured polycrystals show for each boundary crossed, which is itself uncertain by up to twofold, the median resistance of clean coincidence boundaries was about 90% in Al, 20% in Cu and 20% in Ni. Against less certain measurements it was about 50% in Au and 80% in Mo. Aluminium's coherent twin resisted 9 times as much as in its one measurement, in each of two programs. Earlier studies by this method missed too, as real boundaries in bulk metals resisted more than the calculated ones.", "results": {"r²SCAN": {"specific_resistance_fOhm_m2": 0.348, "conductance_per_fOhm_m2": 0.9584, "perfect_crystal's_ballistic_conductance_per_fOhm_m2": 1.44, "percent_of_channels_reflected": 33.4, "program's_estimate_of_the_k_sum's_error_in_the_conductance_percent": 0.6}, "PBEsol": {"specific_resistance_fOhm_m2": 0.291, "conductance_per_fOhm_m2": 1.052, "perfect_crystal's_ballistic_conductance_per_fOhm_m2": 1.52, "percent_of_channels_reflected": 30.6, "program's_estimate_of_the_k_sum's_error_in_the_conductance_percent": 0.6}, "LAK": {"specific_resistance_fOhm_m2": 0.362, "conductance_per_fOhm_m2": 0.9337, "perfect_crystal's_ballistic_conductance_per_fOhm_m2": 1.41, "percent_of_channels_reflected": 33.8, "program's_estimate_of_the_k_sum's_error_in_the_conductance_percent": 0.6}}, "range_across_methods_as_percent_of_their_mean": 21.2, "resistivity_that_one_such_boundary_across_a_line_every_10_nm_would_add_uOhm_cm": {"r²SCAN": 3.48, "PBEsol": 2.91, "LAK": 3.62}, "copper_calculated_likewise": {"boundary": "Σ11 (113)[1-10] symmetric tilt boundary", "specific_resistance_fOhm_m2": {"r²SCAN": 0.065, "PBEsol": 0.065, "LAK": 0.067}, "this_boundary's_over_that": {"r²SCAN": 5.4, "PBEsol": 4.5, "LAK": 5.4}}, "the_boundary": {"about": "In r²SCAN, for the clean boundary in the periodic bicrystal. A bond joins atoms within 3.41 Å. An atom is disturbed if its neighbours lie, as a root mean square, over a tenth of the shortest bond from their places in either grain. So small an energy is sensitive to the k-points. ", "lattice_constants_A": [3.995, 3.995, 3.995], "energy_J_m2": 0.238, "excess_volume_A3_per_A2": 0.19, "repeat's_area_A2": 13.2, "the_boundary's_plane_is": "a mirror", "disturbed_atoms_per_nm2": 22.7, "net_bonds_missing_per_nm2": 7.6, "shortest_distances_A": {"bicrystal": {"Al–Al": 2.67}, "bulk": {"Al–Al": 2.82}}}, "its_electrons": {"method": "r²SCAN", "percent_reflected_at_0.15_eV_below_the_Fermi_level_at_it_and_0.15_eV_above": [33, 33, 32]}, "structure": {"repeat_in_the_plane_A": [[2.8246, 0.0, 0.0], [1.4123, 4.6841, 0.0]], "lower_crystal": {"fills_the_heights_below_A": 4.311, "vectors_A": [[-2.8246, 0.0, 0.0], [1.4123, -4.6841, 0.0], [1.4123, -2.1292, 1.2044]], "atoms_A": [["Al", 0.706, 1.065, 6.117]]}, "atoms_between_A": [["Al", 2.118, 3.198, 4.922], ["Al", 0.706, 1.08, 6.114], ["Al", 3.531, 3.634, 7.32], ["Al", 2.118, 1.509, 8.541], ["Al", 2.118, 4.059, 9.721], ["Al", 0.706, 1.933, 10.974], ["Al", 3.531, 4.484, 12.108], ["Al", 2.118, 2.335, 13.439], ["Al", 3.531, 4.484, 14.771], ["Al", 0.706, 1.933, 15.904], ["Al", 2.118, 4.059, 17.158], ["Al", 2.118, 1.509, 18.337], ["Al", 3.531, 3.634, 19.558], ["Al", 0.706, 1.08, 20.764], ["Al", 2.118, 3.198, 21.957]], "upper_crystal": {"fills_the_heights_above_A": 22.568, "vectors_A": [[2.8246, 0.0, 0.0], [-1.4123, 4.6841, 0.0], [-1.4123, 2.1292, 1.2044]], "atoms_A": [["Al", 3.531, 3.62, 19.557]]}}, "run_times": ["r²SCAN relaxation between two leads, in our DFT code (27 atoms): 7 s on 16 vCPUs (AMD EPYC).", "r²SCAN transmission in our DFT code (39 atoms): 77 s on 32 vCPUs (AMD EPYC).", "PBEsol transmission in our DFT code (39 atoms): 79 s on 32 vCPUs (AMD EPYC).", "LAK transmission in our DFT code (39 atoms): 155 s on 32 vCPUs (AMD EPYC)."]}